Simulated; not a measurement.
{"formula": "Cu2OSe", "space_group": "Cmcm", "property": "band gap", "method": {"name": "HSE06, without phonons or spin–orbit coupling", "program": "dft", "known_error": "In our tests HSE06 closed several narrow gaps, of up to 0.3 eV, and an optical one of 0.75 eV. A zero can also be false where the real crystal has a lower symmetry."}, "notes": ["The calculation keeps the crystal's symmetry, so it could miss a gap that needs orbitals or charges to order, or atoms to pair.", "The remaining notes are on the crystal's structure and ground state.", "r²SCAN binds monovalent Cu in oxides too weakly against divalent Cu and the metal, by about 0.1 eV for each Cu atom in our test against measurement. So it makes Cu₂O unstable against CuO and Cu, though the real one is stable."], "structure": {"cell": {"a": 3.188, "b": 11.495, "c": 6.052}, "sites": [["Cu", "4a", 0, 0, 0], ["Cu", "4c", 0, 0.2982, 0.25], ["O", "4c", 0, 0.9032, 0.25], ["Se", "4c", 0, 0.6452, 0.25]], "relaxed_in": "r²SCAN", "starting_structure": "a calculated one from the Open Quantum Materials Database"}, "values": {"band_gap_eV": 0.0}, "ground_state": {"method": "r²SCAN", "program": "dft", "energy_above_hull_meV_per_atom": 88, "band_gap_eV": 0.0, "magnetic_order": "none"}, "notes_on_the_results": {"notes": ["The remaining notes are on the crystal's structure and ground state.", "The crystal's relaxation began in space group Pnma with 16 atoms in the primitive cell, and ended within 0.03 Å of the higher symmetry of space group Cmcm."]}, "run_times": {"this_property": ["HSE06 single point with band energies (8 atoms, 144 k-points, bands at 9 k-points): 20 s on 16 vCPUs (AMD EPYC).", "HSE06 single point (8 atoms, 144 k-points): 17 s on 16 vCPUs (AMD EPYC).", "Together these used 9.9 vCPU-minutes."]}}